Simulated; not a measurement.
{"formula": "GdNiSb2", "space_group": "P4/nmm", "property": "surface energy and work function", "of": {"face": "(1 0 0)", "termination": "GdNiSb2, with GdNiSb2 at 2.17 Å beneath it as cut"}, "method": {"name": "r²SCAN on a slab", "program": "dft", "known_error": "In our r²SCAN tests on four faces of Fe and Ni, work functions were 0.25 to 1.0 eV too low, and Fe's mean surface energy matched measurement; other magnets' are untested."}, "notes": ["The slab was started in the crystal's magnetic order, and no other was tried at the face.", "The surface stress is rough: in our test on one face of a metal, it went from 0.8 to 1.9 N/m with the mesh and the thickness.", "The moments are sizes, for each element's outermost atoms, however deep those lie. Each is within a sphere whose radius is about 0.4 of its atom's shortest bond, so a change in that bond at the face changes the value by that alone.", "The cut breaks 14.4 Gd–Sb (3.23 to 3.30 Å), 4.8 Gd–Ni (3.16 Å), 4.8 Ni–Sb (2.53 Å) and 4.8 Sb–Sb (3.07 Å) bonds per nm², besides 4.8 Ni–Ni (3.07 Å) contacts, for the two new faces together.", "The slab is bare and stoichiometric. A learned potential (PET-OMat, with Tb for Gd) chose its cut and starting positions, from which r²SCAN relaxed it. A reconstruction may have been missed, and no other thickness was tried.", "The values leave out spin–orbit coupling.", "The remaining notes are on the crystal's structure and ground state.", "r²SCAN can choose the wrong magnetic order in a metal."], "values": {"surface_energy_J_per_m2": 0.92, "work_function_eV": 4.04, "tensile_surface_stress_averaged_over_directions_N_per_m": 1.2, "outer_atoms_move_out_from_slab_middle_A": {"Gd": -0.2, "Ni": -0.34, "Sb": {"least": 0.04, "greatest": 0.37}}, "moment_within_spheres_of_topmost_atoms_μB": {"Gd": 7.07}, "their_moment_within_spheres_in_the_crystal_μB": {"Gd": 7.1}}, "structure": {"origin_choice": 2, "cell": {"a": 4.348, "c": 9.557}, "sites": [["Gd", "2c", 0.25, 0.25, 0.2396], ["Ni", "2a", 0.75, 0.25, 0], ["Sb", "2b", 0.75, 0.25, 0.5], ["Sb", "2c", 0.25, 0.25, 0.8646]], "relaxed_in": "r²SCAN", "starting_structure": "a calculated one from the Open Quantum Materials Database", "slab": {"atoms": 24, "thickness_A": 13.0, "surface_cell": {"a": 4.35, "b": 9.56, "gamma": 90.0}}}, "ground_state": {"method": "r²SCAN", "program": "dft", "energy_above_hull_meV_per_atom": 54, "magnetic_order": "antiferromagnetic"}, "run_times": {"this_property": ["The learned potential PET-OMat, first guess at the structure, which DFT may not use (8 atoms): 8 s on 4 vCPUs (AMD EPYC).", "The learned potential PET-OMat, screening and relaxations of candidate slabs, 3 runs (at most 96 atoms): from 28 s (1 face) to 2.8 min (12 faces) on 16 vCPUs, summing to 3.9 min.", "r²SCAN relaxation in a fixed cell, 4 runs (spin-polarised, cell with vacuum): from 32 s (16 atoms, 81 k-points, 4 steps) to 3.6 min (32 atoms, 45 k-points, 5 steps) on 16 vCPUs (AMD EPYC), summing to 8.9 min.", "r²SCAN single point, 8 runs (spin-polarised): from 19 s (8 atoms, 1,183 k-points) to 2.9 min (32 atoms, 91 k-points, cell with vacuum) on 16 vCPUs (AMD EPYC), summing to 11 min.", "Together these used 6.4 vCPU-hours.", "These runs were for 4 cuts of its faces together."]}}